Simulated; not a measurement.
{"what": "The passage of one Ag atom through graphene with no defect, at 4% biaxial tension.", "series": ["Metals through graphene with no defect, at 4% biaxial tension (the metal changes)", "Ag through graphene with no defect, under biaxial tension (the strain changes)"], "method": "Plane-wave PAW DFT in our DFT code, with a smooth cutoff about 420 eV, Gaussian smearing of 0.05 eV, a dipole correction and a search for lower electronic states at each minimum and top. Structures, and every value that names no other method, are from r²SCAN+rVV10 on a shifted 2×2 k-mesh, at its own lattice constant. The values of HSE06+rVV10, rev-vdW-DF2, RPBE are single points at those structures, and not their own minima or saddles. HSE06's rVV10 has our DFT code's own fitted damping. RPBE has no dispersion. Each value under energies includes the change that r²SCAN+rVV10 gave on a shifted 4×4 k-mesh. The periodic cell is neutral, with one guest, and the sheet free-standing, with no substrate, metal film or field. Energies are static, with no zero-point or thermal terms, and with collinear spin and no spin–orbit coupling.", "search": "The learned potential PET-MAD-S 1.6 proposed the structures: it dropped the atom on up to ten spots of each face (or of one, where they're alike) and put it at 16 random places in the sheet, all within 2.3 Å of the cell's middle, and relaxed 8 ways through, of which 2 had their minima relaxed in DFT. The minima and tops given here were then relaxed in r²SCAN+rVV10, with every atom free and the cell fixed, the tops by a climbing elastic band. The atom was also dropped on any of the usual sites that those lacked in r²SCAN+rVV10 itself. The path is the lowest over all those hops, which may be joined through copies by symmetry. Hops that looked far lower than the highest weren't climbed. No path was tried on which the atom stays behind in place of one of the sheet's, so a lower route may exist.", "lab_check": "The barriers are unchecked, as we found no measured one for a metal's passage through a known opening. Against related measurements, mostly on supported sheets or bulk crystals, r²SCAN+rVV10 missed two of our marks. Taking a top under the free atom's energy plus 0.3 eV as passable, it gave 4 of 5 reported outcomes (3 of them inferred with DFT's help), but not the only one that was blocked, Au at bilayer silica. For K on graphene it gave a binding 46% (0.46 eV) stronger, and a height just over 7% lower, than those on graphite, against marks of 25% and 7%. It met our marks on 6 bond lengths in graphene's holes (1.2% off on average; 4 are EXAFS fits of N-doped carbon powders) and on adatoms' sites and magnetism (5 of 6 right, but not Co's site).", "known_errors": "The search can miss a lower path or minimum. A second one, with other random starts and twice the effort, moved 5 of 58 random cases' barriers by over 0.1 eV: one down by 0.4 eV (53%), and four up by 8 to 14%. Another learned potential led DFT to a barrier over 0.1 eV lower in 2 of 27 (by 4 to 5%), and to such a deeper minimum in 1 of 28 (by 7% of its binding). Cells about twice as large moved 10 barriers by 0.05 eV on average (1.5% of their mean, but 45% of the smallest), and their binding energies by up to 7%, though the cases that depend most on the k-mesh weren't among them. In 4 cases VASP, on the same structures, differed by up to 0.02 eV in the barrier (at most 8%) and up to 0.13 eV in the binding energy (29% of that one).", "definitions": "A minimum counts if the guest has pulled none of the sheet's atoms from its place, or else only where no other was found. A landing is the lowest such one that an atom dropped from that side relaxed into, which can lie within the sheet, or at which the proposed paths stopped at over 0.5 Å from the middle on that side, if the way from there has the same top. A barrier is the path's top over that landing, so it leaves out the energy to get away again afterwards. The binding energy is the free atom's and the empty sheet's, less that of the deepest minimum that counts, which needn't lie on the path. A height is over the sheet's middle plane, as that lies about the atom. The solid metal is fcc Ag.", "empty_sheet": {"cell": "C72", "unstrained_lattice_constant_A": 2.455, "faces_are_alike": true, "widest_straight_channel_radius_to_the_nuclei_A": 1.47, "buckling_A": 0.0, "cell_moment_muB": {"r²SCAN+rVV10": 0.0, "HSE06+rVV10": 0.0, "rev-vdW-DF2": 0.0, "RPBE": 0.0}, "work_function_of_the_upper_face_eV": 4.6}, "free_atom_moment_muB": {"r²SCAN+rVV10": 1.0, "HSE06+rVV10": 1.0, "rev-vdW-DF2": 1.0, "RPBE": 1.0}, "energies": {"barrier_from_above_eV": {"r²SCAN+rVV10": 9.8, "HSE06+rVV10": 10.29, "rev-vdW-DF2": 9.7, "RPBE": 10.12}, "binding_energy_eV": {"r²SCAN+rVV10": 0.31, "HSE06+rVV10": 0.18, "rev-vdW-DF2": 0.18, "RPBE": -0.27}, "top_over_the_free_atom_eV": {"r²SCAN+rVV10": 9.49, "HSE06+rVV10": 10.11, "rev-vdW-DF2": 9.52, "RPBE": 10.38}, "deepest_minimum_over_the_solid_metal_eV": {"r²SCAN+rVV10": 2.86}, "top_over_the_solid_metal_eV": {"r²SCAN+rVV10": 12.66}}, "agreement": {"barrier_from_above": "The 4 functionals span 0.59 eV (6% of r²SCAN+rVV10's value), and agree on the sign.", "binding_energy": "The 4 functionals span 0.58 eV (187% of r²SCAN+rVV10's value), and differ in sign.", "top_over_the_free_atom": "The 4 functionals span 0.89 eV (9% of r²SCAN+rVV10's value), and agree on the sign."}, "rates": {"about": "log₁₀ of the passages a second of an atom at the upper landing, by Arrhenius's law with an assumed, and not calculated, attempt frequency of 10¹³ per second. It leaves out getting away on the far side, and the atom's leaving by easier ways.", "at_100_C": {"r²SCAN+rVV10": -119.4, "HSE06+rVV10": -126.0, "rev-vdW-DF2": -118.0, "RPBE": -123.7, "spread_in_decades": 8.0}, "at_400_C": {"r²SCAN+rVV10": -60.4, "HSE06+rVV10": -64.0, "rev-vdW-DF2": -59.6, "RPBE": -62.8, "spread_in_decades": 4.4}}, "landing_from_above": {"height_A": 2.59, "nearest_neighbours_A": {"C": [2.57]}, "guest_hirshfeld_moment_muB": 0.81, "guest_bader_charge_e": 0.04, "largest_move_of_a_sheet_atom_A": 0.03, "cell_moment_muB": {"r²SCAN+rVV10": 1.0, "HSE06+rVV10": 1.0, "rev-vdW-DF2": 1.0, "RPBE": 0.99}, "work_function_of_the_upper_face_eV": 4.43}, "top_of_the_path": {"height_A": -0.51, "nearest_neighbours_A": {"C": [2.03, 2.03, 2.03, 2.03]}, "guest_hirshfeld_moment_muB": 0.1, "guest_bader_charge_e": 0.58, "sheet_bonds_opened": ["C–C from 1.47 to 3.36 Å", "C–C from 1.47 to 3.36 Å"], "largest_move_of_a_sheet_atom_A": 2.04, "cell_moment_muB": {"r²SCAN+rVV10": 1.0, "HSE06+rVV10": 1.0, "rev-vdW-DF2": 1.0, "RPBE": 1.0}, "work_function_of_the_upper_face_eV": 4.8, "energy_of_bending_the_sheet_alone_eV": 12.35}, "path": {"about": "From above to below, in r²SCAN+rVV10, without the finer mesh. Energies count from the landing from above, and the images' include the smearing's entropy.", "steps": [{"minimum_eV": 0.0, "height_A": 2.59, "nearest_neighbours_A": {"C": [2.57]}}, {"hop": "climbed", "top_eV": 9.8, "images_height_A": [2.59, 2.1, 1.62, 0.75, -0.51, -1.41, -1.98, -2.79, -2.59], "images_eV": [0.0, 0.87, 7.26, 8.77, 9.8, 8.78, 2.5, 0.03, 0.0], "images_cell_moment_muB": [1.0, 0.9, 1.0, 1.0, 1.0, 1.0, 0.8, 1.0, 1.0]}, {"minimum_eV": 0.0, "height_A": -2.59, "nearest_neighbours_A": {"C": [2.57]}}], "higher_paths_tops_eV": [11.04]}, "structures": {"about": "Cartesian positions in Å, from r²SCAN+rVV10, of the guest and of 24 of the sheet's atoms about its way.", "cell": [[15.318, 0.0, 0.0], [-7.659, 13.265, 0.0], [0.0, 0.0, 14.0]], "empty": ["C 0.00 1.47 0.00", "C 1.28 0.74 0.00", "C -1.28 3.68 0.00", "C 0.00 2.95 0.00", "C 2.55 -2.95 0.00", "C 1.28 -0.74 0.00", "C 2.55 -1.47 0.00", "C 2.55 1.47 0.00", "C 3.83 0.74 0.00", "C 1.28 3.68 0.00", "C 2.55 2.95 0.00", "C 3.83 -0.74 0.00", "C -3.83 0.74 0.00", "C -2.55 -2.95 0.00", "C -1.28 -3.68 0.00", "C -3.83 -0.74 0.00", "C -2.55 -1.47 0.00", "C -2.55 1.47 0.00", "C -1.28 0.74 0.00", "C -2.55 2.95 0.00", "C 0.00 -2.95 0.00", "C 1.28 -3.68 0.00", "C -1.28 -0.74 0.00", "C 0.00 -1.47 0.00"], "landing_from_above": ["Ag -1.21 -0.70 2.60", "C 0.00 1.48 0.00", "C 1.28 0.74 0.00", "C -1.28 3.69 0.00", "C 0.00 2.95 0.00", "C 2.55 -2.95 0.00", "C 1.28 -0.74 0.00", "C 2.55 -1.47 0.00", "C 2.55 1.47 0.00", "C 3.83 0.74 0.00", "C 1.28 3.69 0.00", "C 2.55 2.95 0.00", "C 3.83 -0.74 0.00", "C -3.83 0.74 0.00", "C -2.56 -2.95 0.00", "C -1.28 -3.69 0.00", "C -3.83 -0.74 0.00", "C -2.56 -1.48 0.00", "C -2.55 1.48 0.00", "C -1.28 0.75 0.00", "C -2.55 2.95 0.00", "C 0.00 -2.95 0.00", "C 1.28 -3.69 0.00", "C -1.28 -0.74 0.03", "C 0.01 -1.48 0.00"], "top_of_the_path": ["Ag -0.33 -0.57 -0.86", "C 0.11 1.71 0.26", "C 1.42 0.95 0.26", "C -1.24 3.79 0.16", "C 0.07 3.12 0.24", "C 2.49 -2.90 -0.14", "C 1.45 -0.47 0.11", "C 2.56 -1.35 0.00", "C 2.67 1.62 0.24", "C 3.90 0.82 0.16", "C 1.34 3.81 0.23", "C 2.63 3.06 0.23", "C 3.87 -0.66 0.09", "C -3.75 0.71 -0.14", "C -2.66 -3.14 -0.18", "C -1.39 -3.87 -0.18", "C -3.84 -0.79 -0.30", "C -2.76 -1.77 -0.72", "C -2.45 1.55 0.01", "C -1.13 1.02 0.11", "C -2.51 3.02 0.09", "C -0.15 -3.27 -0.72", "C 1.24 -3.72 -0.30", "C -1.77 -1.73 -1.70", "C -0.61 -2.40 -1.70"]}, "run_times": ["relaxation with r²SCAN+rVV10 in our DFT code (2 atoms): 4 s on 8 vCPUs (AMD EPYC).", "starting structures, relaxed by the learned potential PET-MAD-S 1.6 (72 atoms): 54 s on 4 vCPUs (AMD EPYC).", "r²SCAN+rVV10 relaxations in our DFT code, with searches for lower electronic states, 8 runs (72 to 73 atoms): 68 to 179 s each on 16 vCPUs (AMD EPYC).", "a search for resting places and paths, by the learned potential PET-MAD-S 1.6 (73 atoms): 351 s on 8 vCPUs (Intel Xeon).", "r²SCAN+rVV10 climbing elastic band in our DFT code, with a search for lower electronic states at its top, 2 runs (73 atoms): 863 to 1,083 s each on 16 vCPUs (AMD EPYC).", "single points in our DFT code, with searches for lower electronic states, by r²SCAN+rVV10, rev-vdW-DF2, RPBE, 4 runs (1 to 73 atoms): 34 to 353 s each on 16 vCPUs (AMD EPYC).", "HSE06+rVV10 single point in our DFT code, started from r²SCAN+rVV10's, with searches for lower electronic states, 2 runs (72 to 73 atoms): 25 to 27 s each on one H100.", "HSE06+rVV10 single point in our DFT code, started from r²SCAN+rVV10's, with searches for lower electronic states, 2 runs (1 to 73 atoms): 17 to 33 s each on one H200.", "single points in our DFT code, with searches for lower electronic states, by r²SCAN+rVV10 (72 atoms): 119 s on 16 vCPUs (AMD EPYC).", "r²SCAN+rVV10 relaxation of the solid metal in our DFT code (1 atoms): 7 s on 8 vCPUs (AMD EPYC)."]}